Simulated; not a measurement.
{"formula": "Y3MnAu5", "space_group": "R-3", "property": "relaxed structure and formation energy", "method": {"name": "r²SCAN", "program": "our DFT code", "known_error": "On magnetic metals in our tests, it missed measured formation enthalpies by 0.08 eV per atom and volumes by 2% on average. Its competing phases and elements may have used one too. Put on one zero, their energies agreed within 0.13 meV per atom in nine of ten, but about one magnetic run in fifty ended in another state."}, "notes": ["A learned potential took the relaxation's first steps, and DFT finished it. No distortion of lower symmetry was looked for, except any that an order of spins or orbitals brings, so the crystal may be unstable against one.", "The values with spin–orbit coupling rest on a further run, with no atom moved and the spins started along c. All the others leave it out. In our tests on six compounds, our DFT code and VASP differed by 0.01 eV per atom on average in the coupling's effect on the formation energy.", "The hull is built from a list of measured and predicted phases of these elements, in the same method. Most of those were relaxed by a learned potential and then loosely by DFT, which in a few left the potential's cell as it was.", "In our tests the cohesive energies of 22 transition metals missed by 0.4 eV per atom on average, and a compound carries its elements' errors in proportion.", "The states at the Fermi level are averaged over about 0.1 eV.", "A label such as Au1 counts that element's sites, in the structure's order.", "Our list of phases has no other structure of this formula, so none was compared.", "r²SCAN can give a metal moments that are too large, or that the real one lacks, and can choose the wrong order."], "caution": "Some of these results are doubtful; see the notes after them.", "values": {"formation_energy_eV_per_atom": -0.821, "energy_above_hull_meV_per_atom": 16, "cohesive_energy_eV_per_atom": 4.45, "band_gap_eV": 0.0, "states_at_fermi_level_per_eV_per_atom": 0.54, "unenhanced_sommerfeld_coefficient_mJ_per_K2_per_mol_of_atoms": 1.27, "density_g_per_cm3": 11.42, "volume_Å3_per_atom": 21.1, "magnetic_order": "antiferromagnetic", "kind_of_order_is_decided_in_this_method": false, "net_moment_μB_per_formula_unit": 0.0, "formation_energy_with_spin_orbit_eV_per_atom": -0.846, "band_gap_with_spin_orbit_eV": 0.0, "states_at_fermi_level_with_spin_orbit_per_eV_per_atom": 0.55, "dimensions_of_bonding": 3, "is_polar": false, "nearest_neighbours_Å": {"Mn–Au": 2.67, "Y–Au": 2.9}, "neighbours": {"Y": "9 Au at 2.90 to 3.25 Å, 1 Mn at 3.39 Å and 1 Y at 3.64 Å", "Mn": "8 Au at 2.67 to 2.96 Å and 3 Y at 3.39 Å", "Au1": "6 Y at 3.01 Å and 6 Au at 3.47 Å", "Au2": "2 Mn at 2.79 Å (180° apart), 6 Y at 3.25 Å and 6 Au at 3.27 Å", "Au3": "1 Mn at 2.67 Å, 3 Au at 2.92 Å and 6 Y (3 at 3.03 and 3 at 3.20 Å)", "Au4": "2 Mn at 2.83 and 2.96 Å, 5 Y at 2.90 to 3.13 Å and 4 Au at 2.92 to 3.47 Å"}, "lowest_mixture_of_other_formulas": [{"formula": "Y7Au10", "space_group": "Cmce", "share_of_atoms": 0.708, "formation_energy_eV_per_atom": -0.939, "structure_is_by_analogy": true}, {"formula": "Mn2Au", "space_group": "I4/mmm", "share_of_atoms": 0.167, "formation_energy_eV_per_atom": -0.344, "structure_is_from": "the Materials Project"}, {"formula": "YAu2", "space_group": "I4/mmm", "share_of_atoms": 0.125, "formation_energy_eV_per_atom": -0.919, "structure_is_from": "the Materials Project"}], "energy_above_that_mixture_meV_per_atom": 16}, "measured": ["Measured at an unlisted temperature: a = 8.490 Å and c = 18.144 Å (Samal et al., Journal of the American Chemical Society, 2012; COD 4119195). The relaxed volume is 0.6% larger. In the measured cell, the relaxed fractional coordinates put every atom within 0.04 Å of its measured place.", "The measured magnetic order is antiferromagnetic, probably in a planar helix, by magnetic susceptibility, on a polycrystal, at low temperature (Samal et al., Journal of the American Chemical Society, 2013).", "The measured Néel temperature is 75 K, by magnetic susceptibility, on a polycrystal (Samal et al., Journal of the American Chemical Society, 2013).", "A real order can be non-collinear, or repeat over a longer distance than any of the few arrangements that are calculated.", "Measured: volume 20.97 Å³/atom (293 K, diffraction)."], "structure": {"cell": {"a": 8.513, "c": 18.156}, "sites": [["Y", "18f", 0.0104, 0.289, 0.0987], ["Mn", "6c", 0, 0, 0.3462], ["Au", "3a", 0, 0, 0], ["Au", "3b", 0, 0, 0.5], ["Au", "6c", 0, 0, 0.1992], ["Au", "18f", 0.004, 0.3863, 0.9367]], "relaxed_in": "r²SCAN", "before_relaxation": {"source": "a measured one from the Crystallography Open Database", "space_group": "R-3", "cell": {"a": 8.49, "c": 18.144}, "sites": [["Y", "18f", 0.0099, 0.2898, 0.099], ["Mn", "6c", 0, 0, 0.3451], ["Au", "3a", 0, 0, 0], ["Au", "3b", 0, 0, 0.5], ["Au", "6c", 0, 0, 0.1972], ["Au", "18f", 0.0053, 0.385, 0.9367]]}}, "notes_on_the_results": {"notes": ["The formation energy is relative to hcp Y (ferromagnetic in r²SCAN, unlike the real metal; the moments lower it by about 40 meV per atom), antiferromagnetic δ-Mn (lower in r²SCAN than its usual form) and fcc Au.", "The relaxed crystal is itself among the listed phases, one from the Materials Project, and the Materials Project or the COD lists a sample in its space group.", "The magnetic order is undecided, since the lowest states are too close to rank with confidence."]}, "run_times": {"relaxation_and_ground_state": ["Our DFT code, r²SCAN single point (18 atoms, 3×3×3 k-mesh, spin-polarised): 11 s on 4 vCPUs (AMD EPYC).", "Our DFT code, r²SCAN single point, 15 runs (spin-polarised): from 10 s (18 atoms, 5×5×5 k-mesh, light settings) to 4.0 min (72 atoms, 64 k-points, light settings) on 16 vCPUs (AMD EPYC), summing to 16 min.", "Our DFT code, r²SCAN relaxation (18 atoms, 98 k-points, spin-polarised, 5 steps): 24 s on 16 vCPUs (AMD EPYC).", "Our DFT code, r²SCAN single point with band energies (36 atoms, 200 k-points, bands at 68 k-points, spin-polarised): 2.6 min on 16 vCPUs (AMD EPYC).", "Our DFT code, r²SCAN single point with density of states (36 atoms, 32 k-points, 256-point k-mesh for the density of states, spin-polarised): 66 s on 16 vCPUs (AMD EPYC).", "Our DFT code, r²SCAN+SOC single point with density of states (36 atoms, 32 k-points, 256-point k-mesh for the density of states): 35 min on 16 vCPUs (AMD EPYC).", "Together these used 15 vCPU-hours."]}}